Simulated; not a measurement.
{"material": "amorphous Ti₀.₆Si₀.₄O₂ on InGaAs₂", "family": "amorphous insulators on silicon, germanium and other cubic channels", "design": {"channel": "InGaAs2", "host": "Ti", "guest": "Si", "share": 0.4, "nitrogen": 0}, "what": "one periodic stack of amorphous Ti₀.₆Si₀.₄O₂ and InGaAs₂(001), with two interfaces", "formula": "Ga24In24Ti30As40O112Si20", "method": "A stack is periodic, with two abrupt interfaces on InGaAs₂(001), and has no native oxide, interlayer, hydrogen or fixed charge. Both of the channel's faces end in Ga and In. The insulator has just enough extra anions to take the electrons of the faces' cut bonds. The channel is an unstrained, ordered cell of eight atoms, and not a random alloy. The insulator was melted and quenched between the faces by the learned potential PET-MAD, with every mass set to 25 u, under restraints that keep the channel whole, its back bonds free of anions, the anions apart and the film unpolarised. Then r²SCAN relaxed it for up to about eight steps at one k-point, with the channel's inner planes held, and lined up the two sides by the potentials at their atoms. The insulator's edges are medians over 6 cells of the glass alone, which PET-MAD quenched and r²SCAN relaxed. They are from PBE0 with 1/ε∞ of exact exchange, in one snapshot of PET-MAD's zero-point and 300 K vibrations. The channel's edges are HSE06's at r²SCAN's lattice, with the valence edge raised as spin–orbit coupling raises r²SCAN's. The code is our DFT code, but for the channel's lattice and spin–orbit shift and the glass's ε∞, which are VASP's.", "check_against_measurements": {"summary": "This method failed its check, against internal photoemission from one group on 12 channels and photoemission from seven groups on silicon. Between channels, a change in the insulator's conduction edge over the channel's valence edge was 0.68 eV off (root mean square), where 0.5 was allowed and predicting no change gives 0.70. A change of insulator was 0.69 eV off for electrons, against 0.64, and 0.87 for holes, against 0.92. Without silica, both were about twice as far off as predicting no change. Against internal photoemission, the conduction edges of insulators other than silica lay 0.5 eV too low on silicon, on average, and 0.5 eV too high on germanium. Barriers for holes were 0.7 eV too high on average, and Al₂O₃'s and HfO₂'s on silicon 0.9 to 2.3 eV too high. Nine of the alloy channels weren't compared, SiGe among them. The channel's gap, which the barrier for electrons subtracts, is unchecked, as are the density, the permittivity and the bonds.", "properties": {}}, "caveats": ["The potential feels no long-range field, and it sets where the ions near the interface end up, and so the interface's dipole. Melting eight pairs again in r²SCAN moved their mean barriers by up to 0.7 eV, and the standard errors leave that out.", "A stack has a gap if r²SCAN gives it over 0.3 eV at its one k-point. The others are averaged in, and the mean is unsound if they are the majority.", "By our own rule, a cell is partly crystallised if its cations' strongest Bragg peak is over half a perfect crystal's. Glassy ones have 0.15 to 0.4 of it, and some lie between.", "The hybrid's gaps of these glasses can miss those of real films by about 2 eV either way. Silica's is 9.9 eV against a measured 8.9 (Afanas'ev and Stesmans, 2000)."], "this_stack": {"electron_barrier_ev": 2.08, "hole_barrier_ev": 3.518, "r2scan_gap_at_one_k_point_ev": 1.377}, "mean_of_all_stacks": {"electron_barrier_ev": 2.17, "hole_barrier_ev": 3.428, "percent_with_a_gap": 100.0}, "partly_crystallised": false, "strongest_bragg_peak_of_the_cations": 0.161, "mean_atom_of_the_channel_faces": {"bonds_to_insulator_anions": 2.438, "bonds_to_insulator_cations": 0.25, "bonds_along_the_face": 0.0, "share_with_under_four_bonds": 0.0}, "largest_force_left_ev_angstrom": 0.118, "quench_ps": 14.1, "structure_from_learned_potential": {"lattice_angstrom": [[11.782, 0.0, 0.0], [0.0, 11.782, 0.0], [0.0, 0.0, 33.647]], "sites_fractional": [["Ga", 0.9942, 0.0291, 0.434], ["In", 0.238, 0.2178, 0.4347], ["Ga", 0.9959, 0.4912, 0.4268], ["In", 0.2458, 0.8084, 0.4527], ["Ga", 0.4521, 0.007, 0.4413], ["In", 0.7741, 0.2767, 0.4313], ["Ga", 0.4685, 0.5261, 0.4369], ["In", 0.7097, 0.731, 0.4367], ["As", 0.1228, 0.3677, 0.39], ["As", 0.3788, 0.1231, 0.3864], ["As", 0.105, 0.8809, 0.3982], ["As", 0.3582, 0.6495, 0.3943], ["As", 0.6039, 0.3867, 0.3986], ["As", 0.879, 0.1329, 0.3867], ["As", 0.5978, 0.8732, 0.3935], ["As", 0.8745, 0.6285, 0.3933], ["Ga", 0.0029, 0.2531, 0.347], ["In", 0.2411, 0.9911, 0.3484], ["Ga", 0.9956, 0.7482, 0.3505], ["In", 0.2536, 0.504, 0.3499], ["Ga", 0.5038, 0.255, 0.3501], ["In", 0.7408, 0.9896, 0.3506], ["Ga", 0.4957, 0.7447, 0.3501], ["In", 0.7444, 0.4971, 0.3501], ["As", 0.1151, 0.125, 0.3064], ["As", 0.385, 0.375, 0.3064], ["As", 0.1151, 0.625, 0.3064], ["As", 0.385, 0.875, 0.3064], ["As", 0.6151, 0.125, 0.3064], ["As", 0.885, 0.375, 0.3064], ["As", 0.6151, 0.625, 0.3064], ["As", 0.885, 0.875, 0.3064], ["Ga", 0.0, 0.0, 0.2626], ["In", 0.25, 0.25, 0.2626], ["Ga", 0.0, 0.5, 0.2626], ["In", 0.25, 0.75, 0.2626], ["Ga", 0.5, 0.0, 0.2626], ["In", 0.75, 0.25, 0.2626], ["Ga", 0.5, 0.5, 0.2626], ["In", 0.75, 0.75, 0.2626], ["As", 0.1151, 0.375, 0.2188], ["As", 0.385, 0.125, 0.2188], ["As", 0.1151, 0.875, 0.2188], ["As", 0.385, 0.625, 0.2188], ["As", 0.6151, 0.375, 0.2188], ["As", 0.885, 0.125, 0.2188], ["As", 0.6151, 0.875, 0.2188], ["As", 0.885, 0.625, 0.2188], ["Ga", 0.0, 0.25, 0.1751], ["In", 0.25, 0.0, 0.1751], ["Ga", 0.0, 0.75, 0.1751], ["In", 0.25, 0.5, 0.1751], ["Ga", 0.5, 0.25, 0.1751], ["In", 0.75, 0.0, 0.1751], ["Ga", 0.5, 0.75, 0.1751], ["In", 0.75, 0.5, 0.1751], ["As", 0.1151, 0.125, 0.1313], ["As", 0.385, 0.375, 0.1313], ["As", 0.1151, 0.625, 0.1313], ["As", 0.385, 0.875, 0.1313], ["As", 0.6151, 0.125, 0.1313], ["As", 0.885, 0.375, 0.1313], ["As", 0.6151, 0.625, 0.1313], ["As", 0.885, 0.875, 0.1313], ["Ga", 0.0022, 0.9969, 0.0884], ["In", 0.254, 0.2479, 0.0875], ["Ga", 0.0057, 0.4916, 0.089], ["In", 0.2585, 0.7464, 0.0856], ["Ga", 0.5011, 0.9967, 0.0873], ["In", 0.7538, 0.2492, 0.0871], ["Ga", 0.4991, 0.4995, 0.0874], ["In", 0.7438, 0.7572, 0.0882], ["As", 0.1222, 0.3722, 0.0419], ["As", 0.3876, 0.1227, 0.0429], ["As", 0.1267, 0.8826, 0.0438], ["As", 0.3984, 0.6261, 0.0379], ["As", 0.6318, 0.3947, 0.0456], ["As", 0.882, 0.112, 0.0451], ["As", 0.6243, 0.8888, 0.0422], ["As", 0.8857, 0.6222, 0.0522], ["Ga", 0.0237, 0.2137, 0.0068], ["In", 0.2437, 0.0168, 0.9935], ["Ga", 0.9931, 0.7538, 0.0122], ["In", 0.2298, 0.5294, 0.9994], ["Ga", 0.5297, 0.2513, 0.0108], ["In", 0.7512, 0.0122, 0.9885], ["Ga", 0.5449, 0.7429, 0.9976], ["In", 0.762, 0.5321, 0.9978], ["O", 0.9475, 0.1354, 0.5414], ["Ti", 0.0397, 0.6027, 0.9348], ["O", 0.2491, 0.9208, 0.9379], ["Ti", 0.5263, 0.176, 0.9372], ["O", 0.5758, 0.0625, 0.7329], ["O", 0.5925, 0.06, 0.8206], ["O", 0.5442, 0.8434, 0.7768], ["O", 0.8536, 0.8362, 0.6339], ["O", 0.446, 0.5331, 0.6158], ["O", 0.5269, 0.2067, 0.575], ["O", 0.8276, 0.4227, 0.6674], ["O", 0.2049, 0.2896, 0.6993], ["O", 0.4369, 0.633, 0.5447], ["O", 0.3455, 0.4627, 0.6939], ["Ti", 0.2898, 0.9713, 0.6602], ["O", 0.9846, 0.1779, 0.7032], ["Ti", 0.6889, 0.1191, 0.7044], ["Si", 0.2987, 0.6268, 0.5384], ["O", 0.6459, 0.7509, 0.8918], ["O", 0.8681, 0.0572, 0.9447], ["O", 0.8157, 0.2575, 0.6071], ["Si", 0.9435, 0.4388, 0.499], ["O", 0.3065, 0.6976, 0.4963], ["O", 0.7795, 0.7196, 0.4906], ["Ti", 0.9416, 0.1793, 0.5981], ["O", 0.5459, 0.4198, 0.5396], ["Ti", 0.995, 0.1079, 0.9259], ["Ti", 0.9111, 0.2566, 0.7411], ["O", 0.6629, 0.0469, 0.5262], ["O", 0.0306, 0.8414, 0.8359], ["Ti", 0.4515, 0.4324, 0.656], ["O", 0.1778, 0.1384, 0.5405], ["O", 0.9009, 0.9809, 0.4743], ["O", 0.2516, 0.3562, 0.8874], ["O", 0.2983, 0.1277, 0.8795], ["O", 0.1036, 0.1091, 0.9733], ["Ti", 0.3558, 0.9975, 0.9019], ["Ti", 0.9027, 0.9454, 0.6664], ["Ti", 0.9208, 0.8334, 0.5847], ["O", 0.766, 0.5415, 0.7308], ["Si", 0.2784, 0.381, 0.7246], ["O", 0.2082, 0.5257, 0.9383], ["O", 0.5481, 0.2349, 0.4992], ["O", 0.9833, 0.4555, 0.9326], ["Si", 0.1491, 0.8668, 0.9085], ["O", 0.199, 0.914, 0.5006], ["Si", 0.4619, 0.3572, 0.7866], ["O", 0.5917, 0.0667, 0.4515], ["O", 0.4693, 0.2957, 0.961], ["O", 0.0845, 0.2053, 0.8899], ["O", 0.2292, 0.8826, 0.8669], ["O", 0.8981, 0.3821, 0.4556], ["O", 0.7641, 0.1786, 0.4837], ["O", 0.2527, 0.5001, 0.5303], ["O", 0.0817, 0.1391, 0.4613], ["O", 0.1967, 0.3159, 0.4859], ["O", 0.7793, 0.3989, 0.9615], ["Si", 0.1556, 0.5793, 0.7675], ["O", 0.4207, 0.8625, 0.4639], ["O", 0.3761, 0.0174, 0.7783], ["O", 0.5896, 0.4447, 0.6831], ["O", 0.9485, 0.6025, 0.6912], ["O", 0.8471, 0.2927, 0.898], ["Ti", 0.6174, 0.5104, 0.7315], ["O", 0.321, 0.5653, 0.8709], ["O", 0.8567, 0.8231, 0.8974], ["O", 0.9322, 0.3817, 0.8329], ["O", 0.728, 0.2351, 0.8297], ["Ti", 0.1166, 0.152, 0.7937], ["Ti", 0.8713, 0.2408, 0.849], ["O", 0.9361, 0.0497, 0.6265], ["O", 0.2933, 0.9196, 0.7117], ["O", 0.3706, 0.3161, 0.7531], ["Ti", 0.9766, 0.5259, 0.838], ["Si", 0.3582, 0.5823, 0.825], ["O", 0.0739, 0.8491, 0.5883], ["O", 0.8045, 0.8743, 0.8287], ["O", 0.6418, 0.2001, 0.6584], ["Si", 0.2992, 0.3943, 0.504], ["O", 0.8431, 0.9285, 0.5521], ["Ti", 0.7587, 0.739, 0.8514], ["Ti", 0.9147, 0.9265, 0.8615], ["O", 0.9009, 0.695, 0.5657], ["O", 0.0825, 0.6381, 0.9873], ["O", 0.5573, 0.8285, 0.5322], ["Ti", 0.8396, 0.0418, 0.5167], ["Ti", 0.0788, 0.2123, 0.511], ["Si", 0.4968, 0.2923, 0.5392], ["O", 0.9028, 0.0859, 0.8647], ["O", 0.2272, 0.6895, 0.5722], ["O", 0.1048, 0.7427, 0.9164], ["O", 0.4831, 0.786, 0.9503], ["O", 0.8366, 0.4915, 0.522], ["O", 0.5781, 0.3998, 0.7655], ["Si", 0.1781, 0.7742, 0.6061], ["O", 0.4371, 0.2891, 0.6407], ["Ti", 0.5264, 0.9937, 0.7783], ["Ti", 0.5505, 0.9698, 0.5579], ["O", 0.9576, 0.2547, 0.9598], ["Ti", 0.7972, 0.771, 0.946], ["O", 0.8636, 0.6213, 0.8522], ["O", 0.8775, 0.838, 0.9854], ["Si", 0.6342, 0.1343, 0.4895], ["Ti", 0.4742, 0.7421, 0.5001], ["Ti", 0.5127, 0.1535, 0.6266], ["Ti", 0.7913, 0.6361, 0.5337], ["Si", 0.2651, 0.9709, 0.7549], ["O", 0.6744, 0.9005, 0.9438], ["Si", 0.6006, 0.1876, 0.8387], ["O", 0.4891, 0.9233, 0.89], ["O", 0.7844, 0.0044, 0.6942], ["O", 0.0552, 0.2521, 0.6241], ["O", 0.2507, 0.6212, 0.7987], ["O", 0.4046, 0.0651, 0.6499], ["Ti", 0.1099, 0.1988, 0.6716], ["Ti", 0.0561, 0.7119, 0.6905], ["Si", 0.2235, 0.4899, 0.8922], ["O", 0.1798, 0.0806, 0.7509], ["Ti", 0.7228, 0.3458, 0.6393], ["O", 0.4061, 0.4616, 0.8102], ["Ti", 0.5535, 0.5328, 0.5757], ["O", 0.117, 0.0356, 0.8264], ["O", 0.3784, 0.4331, 0.4672], ["O", 0.5753, 0.1877, 0.8861], ["O", 0.6503, 0.4339, 0.6072], ["O", 0.5505, 0.6434, 0.466], ["Si", 0.2071, 0.2331, 0.8715], ["O", 0.6809, 0.6789, 0.9772], ["O", 0.3616, 0.3058, 0.534], ["O", 0.1918, 0.4547, 0.7512], ["O", 0.6245, 0.1451, 0.9787], ["O", 0.6612, 0.6334, 0.5625], ["O", 0.5794, 0.007, 0.6072], ["O", 0.2098, 0.8746, 0.7846], ["O", 0.0998, 0.5344, 0.8744], ["O", 0.6711, 0.6865, 0.8107], ["O", 0.7632, 0.2243, 0.7335], ["O", 0.1302, 0.7013, 0.6436], ["O", 0.5408, 0.6347, 0.7488], ["Si", 0.1491, 0.9013, 0.8264], ["O", 0.1457, 0.6694, 0.7313], ["O", 0.0362, 0.5705, 0.7909], ["O", 0.4099, 0.068, 0.9452], ["Si", 0.5699, 0.8409, 0.9181], ["O", 0.0296, 0.5305, 0.4787], ["O", 0.1681, 0.0627, 0.6591], ["Si", 0.5519, 0.7111, 0.7891], ["O", 0.4998, 0.258, 0.8166], ["O", 0.1995, 0.2494, 0.8228], ["Ti", 0.2761, 0.0304, 0.5178], ["O", 0.9663, 0.1989, 0.7888], ["O", 0.4051, 0.0013, 0.5476], ["O", 0.4521, 0.6804, 0.8206], ["O", 0.8901, 0.6456, 0.945], ["Si", 0.8894, 0.3576, 0.9381], ["O", 0.3375, 0.0904, 0.4723], ["O", 0.2748, 0.8605, 0.6225], ["O", 0.0048, 0.344, 0.5263], ["O", 0.0483, 0.9601, 0.9068], ["O", 0.9412, 0.4043, 0.7327], ["Si", 0.8732, 0.4961, 0.7051], ["O", 0.0049, 0.8593, 0.6945]]}, "structure_after_r2scan": {"lattice_angstrom": [[11.782, 0.0, 0.0], [0.0, 11.782, 0.0], [0.0, 0.0, 33.647]], "sites_fractional": [["Ga", 0.9993, 0.0279, 0.4344], ["In", 0.2452, 0.2134, 0.4352], ["Ga", 0.9998, 0.4906, 0.4268], ["In", 0.2517, 0.8021, 0.4548], ["Ga", 0.4597, 0.9986, 0.4405], ["In", 0.7785, 0.2762, 0.4325], ["Ga", 0.4764, 0.5234, 0.4372], ["In", 0.7161, 0.7277, 0.4391], ["As", 0.1248, 0.3643, 0.3911], ["As", 0.3865, 0.1219, 0.3868], ["As", 0.1104, 0.8781, 0.3996], ["As", 0.3607, 0.647, 0.3957], ["As", 0.6084, 0.3845, 0.399], ["As", 0.8815, 0.132, 0.3875], ["As", 0.6023, 0.8676, 0.3943], ["As", 0.8784, 0.6296, 0.3943], ["Ga", 0.0033, 0.2529, 0.3473], ["In", 0.2433, 0.9928, 0.3494], ["Ga", 0.9977, 0.75, 0.3506], ["In", 0.2533, 0.5033, 0.3507], ["Ga", 0.5057, 0.2561, 0.3497], ["In", 0.7411, 0.99, 0.3513], ["Ga", 0.4957, 0.7438, 0.3504], ["In", 0.7468, 0.4989, 0.3505], ["As", 0.1151, 0.125, 0.3064], ["As", 0.385, 0.375, 0.3064], ["As", 0.1151, 0.625, 0.3064], ["As", 0.385, 0.875, 0.3064], ["As", 0.6151, 0.125, 0.3064], ["As", 0.885, 0.375, 0.3064], ["As", 0.6151, 0.625, 0.3064], ["As", 0.885, 0.875, 0.3064], ["Ga", 0.0, 0.0, 0.2626], ["In", 0.25, 0.25, 0.2626], ["Ga", 0.0, 0.5, 0.2626], ["In", 0.25, 0.75, 0.2626], ["Ga", 0.5, 0.0, 0.2626], ["In", 0.75, 0.25, 0.2626], ["Ga", 0.5, 0.5, 0.2626], ["In", 0.75, 0.75, 0.2626], ["As", 0.1151, 0.375, 0.2188], ["As", 0.385, 0.125, 0.2188], ["As", 0.1151, 0.875, 0.2188], ["As", 0.385, 0.625, 0.2188], ["As", 0.6151, 0.375, 0.2188], ["As", 0.885, 0.125, 0.2188], ["As", 0.6151, 0.875, 0.2188], ["As", 0.885, 0.625, 0.2188], ["Ga", 0.0, 0.25, 0.1751], ["In", 0.25, 0.0, 0.1751], ["Ga", 0.0, 0.75, 0.1751], ["In", 0.25, 0.5, 0.1751], ["Ga", 0.5, 0.25, 0.1751], ["In", 0.75, 0.0, 0.1751], ["Ga", 0.5, 0.75, 0.1751], ["In", 0.75, 0.5, 0.1751], ["As", 0.1151, 0.125, 0.1313], ["As", 0.385, 0.375, 0.1313], ["As", 0.1151, 0.625, 0.1313], ["As", 0.385, 0.875, 0.1313], ["As", 0.6151, 0.125, 0.1313], ["As", 0.885, 0.375, 0.1313], ["As", 0.6151, 0.625, 0.1313], ["As", 0.885, 0.875, 0.1313], ["Ga", 0.0012, 0.9977, 0.0883], ["In", 0.2521, 0.2496, 0.0881], ["Ga", 0.0041, 0.4937, 0.0894], ["In", 0.2561, 0.7473, 0.0861], ["Ga", 0.5014, 0.9964, 0.0877], ["In", 0.7518, 0.2507, 0.0874], ["Ga", 0.4983, 0.5, 0.0874], ["In", 0.742, 0.7586, 0.0882], ["As", 0.1216, 0.3762, 0.0427], ["As", 0.3843, 0.1204, 0.0448], ["As", 0.1222, 0.8794, 0.0436], ["As", 0.3948, 0.6262, 0.0382], ["As", 0.6282, 0.3933, 0.0448], ["As", 0.8786, 0.1121, 0.0454], ["As", 0.6223, 0.8894, 0.0417], ["As", 0.8797, 0.6188, 0.0523], ["Ga", 0.0211, 0.2191, 0.01], ["In", 0.2475, 0.0102, 0.995], ["Ga", 0.9861, 0.7511, 0.0126], ["In", 0.225, 0.5324, 0.9989], ["Ga", 0.5231, 0.2471, 0.0124], ["In", 0.7518, 0.0109, 0.9881], ["Ga", 0.5405, 0.741, 0.9986], ["In", 0.7587, 0.5283, 0.9967], ["O", 0.9544, 0.1355, 0.5419], ["Ti", 0.0311, 0.6004, 0.934], ["O", 0.2405, 0.9107, 0.9397], ["Ti", 0.5175, 0.165, 0.9399], ["O", 0.6042, 0.0497, 0.7381], ["O", 0.6016, 0.0421, 0.825], ["O", 0.5673, 0.8211, 0.7789], ["O", 0.8816, 0.8305, 0.6366], ["O", 0.4605, 0.5276, 0.6185], ["O", 0.541, 0.1951, 0.575], ["O", 0.8375, 0.4354, 0.6647], ["O", 0.2228, 0.2835, 0.696], ["O", 0.4513, 0.6218, 0.5459], ["O", 0.3762, 0.4484, 0.6954], ["Ti", 0.312, 0.9604, 0.6627], ["O", 0.0077, 0.162, 0.6977], ["Ti", 0.7067, 0.1088, 0.7053], ["Si", 0.3124, 0.6179, 0.541], ["O", 0.6466, 0.7423, 0.8938], ["O", 0.8696, 0.0623, 0.9448], ["O", 0.8303, 0.249, 0.6131], ["Si", 0.9514, 0.4395, 0.4994], ["O", 0.3164, 0.6929, 0.4998], ["O", 0.7796, 0.7184, 0.4948], ["Ti", 0.954, 0.1739, 0.5984], ["O", 0.5635, 0.4104, 0.5417], ["Ti", 0.006, 0.106, 0.9322], ["Ti", 0.9367, 0.2483, 0.7344], ["O", 0.6739, 0.0378, 0.5262], ["O", 0.0287, 0.8447, 0.8344], ["Ti", 0.4783, 0.4182, 0.6558], ["O", 0.1853, 0.1337, 0.5405], ["O", 0.9115, 0.9746, 0.4758], ["O", 0.253, 0.3439, 0.8938], ["O", 0.2989, 0.1178, 0.8822], ["O", 0.1026, 0.1059, 0.9781], ["Ti", 0.3514, 0.9844, 0.9038], ["Ti", 0.9281, 0.9436, 0.6676], ["Ti", 0.9426, 0.8324, 0.5863], ["O", 0.785, 0.5116, 0.7366], ["Si", 0.2957, 0.3709, 0.7233], ["O", 0.1992, 0.5237, 0.9381], ["O", 0.5604, 0.2278, 0.4996], ["O", 0.9736, 0.455, 0.9248], ["Si", 0.141, 0.8626, 0.9092], ["O", 0.2057, 0.9066, 0.5029], ["Si", 0.4653, 0.3374, 0.7889], ["O", 0.5987, 0.0588, 0.4521], ["O", 0.4585, 0.2857, 0.9625], ["O", 0.0851, 0.1922, 0.892], ["O", 0.2243, 0.8788, 0.8684], ["O", 0.9002, 0.3849, 0.4566], ["O", 0.774, 0.1713, 0.4837], ["O", 0.2648, 0.4921, 0.5327], ["O", 0.0869, 0.1385, 0.4618], ["O", 0.2084, 0.312, 0.4869], ["O", 0.7798, 0.3944, 0.9606], ["Si", 0.1635, 0.5646, 0.7682], ["O", 0.4272, 0.8556, 0.4655], ["O", 0.3982, 0.9953, 0.7799], ["O", 0.6131, 0.417, 0.6873], ["O", 0.9519, 0.6096, 0.6954], ["O", 0.8474, 0.2739, 0.8998], ["Ti", 0.6347, 0.4827, 0.7364], ["O", 0.3304, 0.5488, 0.8732], ["O", 0.8551, 0.8178, 0.8983], ["O", 0.9296, 0.3671, 0.8331], ["O", 0.7171, 0.2322, 0.8321], ["Ti", 0.1347, 0.1525, 0.7934], ["Ti", 0.8624, 0.2312, 0.8494], ["O", 0.9604, 0.0417, 0.6255], ["O", 0.3053, 0.9078, 0.714], ["O", 0.3751, 0.3001, 0.7546], ["Ti", 0.9823, 0.5097, 0.838], ["Si", 0.3649, 0.565, 0.8269], ["O", 0.097, 0.8431, 0.5904], ["O", 0.8011, 0.8543, 0.8285], ["O", 0.653, 0.1862, 0.6598], ["Si", 0.312, 0.3884, 0.5053], ["O", 0.8589, 0.9272, 0.5552], ["Ti", 0.7645, 0.7233, 0.8542], ["Ti", 0.9084, 0.9208, 0.8601], ["O", 0.9182, 0.6952, 0.5668], ["O", 0.0741, 0.6354, 0.9864], ["O", 0.5649, 0.8216, 0.5338], ["Ti", 0.8504, 0.0361, 0.5179], ["Ti", 0.0885, 0.2117, 0.5111], ["Si", 0.511, 0.284, 0.54], ["O", 0.8923, 0.0748, 0.8547], ["O", 0.245, 0.6771, 0.5765], ["O", 0.0943, 0.7373, 0.9142], ["O", 0.4796, 0.7804, 0.9507], ["O", 0.8475, 0.4927, 0.5241], ["O", 0.5862, 0.3737, 0.7694], ["Si", 0.1973, 0.7654, 0.6095], ["O", 0.4487, 0.2777, 0.6401], ["Ti", 0.5484, 0.9725, 0.7812], ["Ti", 0.5576, 0.9645, 0.5578], ["O", 0.9683, 0.2622, 0.9611], ["Ti", 0.7915, 0.7682, 0.9467], ["O", 0.8794, 0.6136, 0.8554], ["O", 0.8736, 0.8376, 0.9852], ["Si", 0.6448, 0.1258, 0.4896], ["Ti", 0.482, 0.7371, 0.5007], ["Ti", 0.5278, 0.1423, 0.6273], ["Ti", 0.8026, 0.6355, 0.5375], ["Si", 0.2818, 0.9618, 0.7572], ["O", 0.6706, 0.8976, 0.9439], ["Si", 0.596, 0.1717, 0.8417], ["O", 0.4854, 0.9143, 0.8904], ["O", 0.806, 0.9988, 0.6946], ["O", 0.0749, 0.2461, 0.6202], ["O", 0.2548, 0.6013, 0.8015], ["O", 0.4303, 0.0526, 0.6559], ["Ti", 0.1326, 0.1916, 0.6668], ["Ti", 0.0683, 0.711, 0.6937], ["Si", 0.2262, 0.4791, 0.8934], ["O", 0.2076, 0.0787, 0.7532], ["Ti", 0.7327, 0.339, 0.6444], ["O", 0.4139, 0.4445, 0.8122], ["Ti", 0.5632, 0.526, 0.5773], ["O", 0.1247, 0.0374, 0.8267], ["O", 0.3905, 0.431, 0.4692], ["O", 0.5699, 0.172, 0.889], ["O", 0.6449, 0.4123, 0.6124], ["O", 0.5593, 0.6395, 0.4666], ["Si", 0.2089, 0.2242, 0.8749], ["O", 0.6765, 0.6771, 0.9788], ["O", 0.3758, 0.2997, 0.535], ["O", 0.2065, 0.4472, 0.7479], ["O", 0.6175, 0.1396, 0.9809], ["O", 0.6778, 0.623, 0.5697], ["O", 0.5904, 0.9968, 0.6071], ["O", 0.2162, 0.8718, 0.7866], ["O", 0.1101, 0.5182, 0.8703], ["O", 0.6783, 0.6567, 0.8155], ["O", 0.7857, 0.2253, 0.7271], ["O", 0.1449, 0.6959, 0.6472], ["O", 0.5577, 0.6098, 0.7511], ["Si", 0.1495, 0.902, 0.827], ["O", 0.1544, 0.6633, 0.7346], ["O", 0.0416, 0.5473, 0.7897], ["O", 0.4034, 0.0528, 0.9487], ["Si", 0.5678, 0.8337, 0.9186], ["O", 0.0366, 0.5309, 0.4786], ["O", 0.1935, 0.0549, 0.6569], ["Si", 0.5647, 0.6881, 0.7912], ["O", 0.4916, 0.2342, 0.8189], ["O", 0.2054, 0.2495, 0.8268], ["Ti", 0.2833, 0.025, 0.5182], ["O", 0.9885, 0.1969, 0.782], ["O", 0.4118, 0.9981, 0.5491], ["O", 0.4574, 0.6639, 0.8204], ["O", 0.8816, 0.6398, 0.9472], ["Si", 0.8892, 0.3528, 0.937], ["O", 0.3431, 0.081, 0.4724], ["O", 0.2981, 0.8479, 0.6256], ["O", 0.0134, 0.3434, 0.526], ["O", 0.0426, 0.9581, 0.9075], ["O", 0.9703, 0.3945, 0.7244], ["Si", 0.8881, 0.4919, 0.705], ["O", 0.0296, 0.8619, 0.6976]]}, "definitions": "The barrier for holes is the channel's valence edge less the insulator's, and that for electrons is the insulator's conduction edge less the channel's. By our own rule, the glass's valence edge passes over one filled level for every 20 anions, which in oxides usually puts it 0.2 to 0.7 eV under the highest, and with nitrogen can put it further. Its conduction edge passes over up to as many empty levels that are spread over fewer than ten atoms.", "run_times": ["r²SCAN and HSE06 on the channel's crystal in our DFT code (8 atoms): 279 s on 16 vCPUs (AMD EPYC).", "melt, quench and vibrations of the glass with PET-MAD, 6 runs (105 atoms): 3,016 to 3,149 s each on 4 vCPUs (AMD EPYC).", "r²SCAN relaxation of the glass in our DFT code, 6 runs (105 atoms): 225 to 812 s each on 16 vCPUs (AMD EPYC, Intel Xeon).", "levels of the glass in our DFT code, once with HSE06 and twice with dielectric-dependent PBE0, 6 runs (105 atoms): 251 to 456 s each on 16 vCPUs (AMD EPYC, Intel Xeon).", "melt and quench of the insulator on the channel with PET-MAD, 10 runs (250 atoms): 1,207 to 1,949 s each on 16 vCPUs (AMD EPYC).", "r²SCAN relaxation of the stack in our DFT code, 10 runs (250 atoms): 204 to 811 s each on 16 vCPUs (AMD EPYC, Intel Xeon)."]}